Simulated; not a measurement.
{"formula": "ScGe2", "space_group": "I4_1/amd", "property": "phonon-limited electrical resistivity", "method": {"name": "Harmonic phonons and their coupling to the electrons by linear response in r²SCAN, without spin–orbit coupling, and then the Boltzmann equation, whose result our own script scales to the converged plasma energy", "program": "dft", "known_error": "In our tests it gave 0.35 to 1.6 times the measured resistivities of 37 compounds, and typically 0.85 times."}, "notes": ["The mesh of phonons stands for a supercell 11 Å wide. The electrons' smearing of 0.4 eV, with which the phonons were calculated, can hide a weak charge-density wave. For the sums over the Fermi surface, the phonons and their coupling were interpolated onto a much denser mesh.", "The resistivity that is given without an axis is the inverse of the conductivity's mean over directions, the mean free path is a mean too, and the plasma energy a root mean square.", "In our tests on 20 superconductors, λ in r²SCAN was typically 1.5 times the value inferred from experiment."], "caution": "Some of these results are doubtful; see the notes after them.", "values": {"resistivity_300K_microohm_cm": 24, "resistivity_by_axis_300K_microohm_cm": {"a": 18, "c": 68}, "resistivity_rise_300K_percent_per_K": 0.36, "resistivity_77K_microohm_cm": 3.7, "resistivity_of_8nm_wire_along_best_of_three_axes_300K_microohm_cm": 31, "current_weighted_mean_free_path_300K_nm": 5.8, "drude_lifetime_300K_fs": 7.8, "electronic_thermal_conductivity_by_wiedemann_franz_300K_W_per_m_K": 30, "plasma_energy_eV": 5.1, "plasma_energy_by_axis_eV": {"a": 5.8, "c": 3.0}, "root_mean_square_fermi_speed_1e6_m_per_s": 0.68, "states_of_both_spins_at_fermi_level_per_eV_per_atom": 0.39, "electron_phonon_coupling_lambda": 0.53, "transport_electron_phonon_coupling": 0.55, "phonon_energy_below_which_half_of_the_transport_coupling_lies_meV": 17, "phonon_energy_below_which_half_of_the_resistivity_at_77K_lies_meV": 15}, "structure": {"origin_choice": 2, "cell": {"a": 3.821, "c": 30.24}, "sites": [["Sc", "8e", 0, 0.25, 0.0516], ["Ge", "4a", 0, 0.75, 0.125], ["Ge", "4b", 0, 0.25, 0.375], ["Ge", "8e", 0, 0.25, 0.2223]], "relaxed_in": "r²SCAN", "starting_structure": "a calculated one from the Alexandria database"}, "ground_state": {"method": "r²SCAN", "program": "dft", "energy_above_hull_meV_per_atom": 24, "magnetic_order": "none"}, "notes_on_the_results": {"notes": ["In μΩ cm, the resistivity is 1207 times the transport coupling, λ_tr, over the square of the plasma energy in eV, times 0.95 for how fully 300 K excites the phonons, and times 0.98 for the rest: the current favours the states that scatter least, and the bands change within kT of the Fermi level. The rise with temperature and the value at 77 K are by Ziman's formula, which at 77 K lay 10 to 80% above the full Boltzmann equation in our tests.", "The wire is a square one along a, the best of three directions at right angles, whose walls scatter every electron diffusely. Wires in other directions may differ: in our two tests on cubic metals, they gave up to 7% more in NiAl, and about twice as much in ReO₃.", "The mean free path isn't scaled to the converged plasma energy, and its convergence with the mesh for the Fermi surface wasn't checked. With an eighth of the points on the mesh for the Fermi surface, the resistivity comes out within 1%, and the wire's differs by under 1%. The full mesh's density of states is within 3% of the converged one. The phonons' own mesh wasn't refined. The phonons were calculated directly at none of the wavevectors that would double the primitive cell, so an instability there could be missed."]}, "run_times": {"this_property": ["r²SCAN single point, 2 runs (12 atoms): 6 s (49 k-points) and 15 s (400 k-points) on 4 vCPUs.", "r²SCAN relaxation (12 atoms, 200 k-points, 4 steps): 7 s on 16 vCPUs (AMD EPYC).", "r²SCAN DFPT electron–phonon coupling with its ground state, Boltzmann resistivity and Eliashberg equations (12 atoms, 243 k-points, 9-point q-mesh, 4,608-point fine k- and q-mesh): 74 min on 60 vCPUs (Intel Xeon).", "Together these used 74 vCPU-hours."]}}